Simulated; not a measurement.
{"formula": "Ca2Ag12Ga5", "space_group": "R-3m", "property": "Bader charges", "method": {"name": "r²SCAN, with Bader's analysis of the density", "program": "our DFT code", "known_error": "In our tests on over 100 crystals, our DFT code's and VASP's mean charges of an element differed by 0.01 e in the median, and by about 0.3 e at most, in perchlorates, where our DFT code's match a calculation with all the electrons."}, "notes": ["Sites are numbered by element in the order of the structure's list, and are given only where an element's atoms differ by 0.05 e or more.", "A Bader charge is not an oxidation state: in a salt it's usually smaller, and in an alloy it also counts how the atoms share the space.", "Our own script averages the atoms' charges, and gives any maximum of the density on a bond between two like atoms of a non-metal or metalloid to those atoms.", "Electrons between the atoms, as in an electride, count as an atom's unless the density has a maximum there."], "values": {"mean_charges_e": {"Ca": 1.47, "Ag": -0.28, "Ga": 0.08}, "charges_of_unlike_sites_e": {"Ga1": -0.01, "Ga2": 0.13}, "mean_basin_volumes_Å3": {"Ca": 15.1, "Ag": 20.3, "Ga": 16.8}}, "structure": {"cell": {"a": 9.461, "c": 13.854}, "sites": [["Ca", "6c", 0, 0, 0.3385], ["Ag", "18f", 0.3029, 0, 0], ["Ag", "18h", 0.1632, 0.8368, 0.1818], ["Ga", "6c", 0, 0, 0.0921], ["Ga", "9d", 0.5, 0, 0.5]], "relaxed_in": "r²SCAN", "starting_structure": "a calculated one from the Alexandria database"}, "ground_state": {"method": "r²SCAN", "program": "our DFT code", "energy_above_hull_meV_per_atom": 65, "magnetic_order": "none"}, "run_times": {"this_property": ["Our DFT code, r²SCAN single point with Bader charges (19 atoms, 7×7×7 k-mesh): 37 s on 16 vCPUs (Intel Xeon)."]}}